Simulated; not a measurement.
{"formula": "K4Au2SbAs", "space_group": "Amm2", "property": "Mössbauer parameters", "of": {"nucleus": "121Sb"}, "method": {"name": "r²SCAN+rVV10", "program": "dft", "known_error": "In our tests its isomer shifts missed 16 measured ones by 0.5 mm/s on average, and its quadrupole couplings missed 83 measured ones of various elements, three of them Sb's, by 10% in the median."}, "notes": ["The parameters are for atoms at rest. Velocities are for the γ ray of 37.13 keV. The coupling is eQVzz, for the ground level's tabulated quadrupole moment Q of −543 mb (Stone, IAEA, INDC(NDS)-0833, 2021).", "The isomer shift is against InSb, from the density at the nucleus by a straight line that is fitted to the measured shifts of 16 sites. In our tests that line put InSb itself at +0.47 mm/s, and not at zero. How well it ranks similar crystals hasn't been tested.", "Spin–orbit coupling is left out, which can move the gradients at and beside Au and Sb. In our tests it moved some heavy elements' by next to nothing, and Bi's in Bi₂Se₃ by over half.", "The remaining notes are on the crystal's structure and ground state.", "The gap in r²SCAN+rVV10 is typically 20 to 30% too narrow, by our tests.", "With spin–orbit coupling a gap in r²SCAN+rVV10 is usually too narrow, so it needn't be nearer the real one than the gap without."], "structure": {"cell": {"a": 6.347, "b": 10.125, "c": 7.686}, "sites": [["K", "4d", 0, 0.1658, 0], ["K", "4e", 0.5, 0.1763, 0.3188], ["Au", "4c", 0.2638, 0, 0.6749], ["Sb", "2a", 0, 0, 0.4071], ["As", "2b", 0.5, 0, 0.9358]], "relaxed_in": "r²SCAN+rVV10", "starting_structure": "a calculated one from the Open Quantum Materials Database"}, "values": {"sites": {"Sb": {"isomer_shift_mm_per_s": 1.21, "quadrupole_coupling_mm_per_s": 6.42, "Vzz_1e21_V_per_m2": -14.7, "asymmetry": 0.11, "Vzz_axis": "along b"}}}, "ground_state": {"method": "r²SCAN+rVV10", "program": "dft", "energy_above_hull_meV_per_atom": 3, "magnetic_order": "none"}, "notes_on_the_results": {"notes": ["By Löwdin's projections, Sb's valence shell holds 1.72 s and 4.44 p electrons, of which the p orbital along the axis of Vzz holds 1.64 electrons, and the two across it 1.40 each on average. These counts move charge from anions to cations, so they compare only between sites with like neighbours, and to about 0.03 electron. In our tests such counts followed large changes of a gradient, but not always those of about 10%. In a few test crystals an s electron was worth about −19 mm/s of shift, and a p electron +1."]}, "run_times": {"this_property": ["r²SCAN+rVV10 single point with electric field gradients (8 atoms, 150 k-points): 38 s on 4 vCPUs (Intel Xeon).", "r²SCAN+rVV10 single point (8 atoms, 150 k-points): 46 s on 4 vCPUs (Intel Xeon).", "Together these used 5.6 vCPU-minutes."]}}